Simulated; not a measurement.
{"formula": "Cs3LiCu2Br8", "space_group": "P-3m1", "property": "magnetic ground state among collinear orders", "method": {"name": "r²SCAN+rVV10", "program": "dft", "known_error": "On oxides and halides that come out as metals without a U in our tests, it told rightly whether a magnet has a net moment or is an antiferromagnet in 25 of 44, and gave moments to 32 of 38 that have no magnetic order. Its competing phases and elements may have used any of our builds. Put on one zero, their energies agreed within 0.13 meV per atom in nine of ten, but about one magnetic run in fifty ended in another state."}, "notes": ["The moments are spins alone, and a site's is that within a sphere whose radius is about 0.4 of its atom's shortest bond.", "A label such as Br1 counts that element's sites, in the structure's order.", "Without a U, r²SCAN+rVV10 can turn an insulating oxide or halide with moments into a metal.", "r²SCAN+rVV10 can give a metal moments that are too large, or that the real one lacks, and can choose the wrong order."], "caution": "Some of these results are doubtful; see the notes after them.", "structure": {"cell": {"a": 7.342, "c": 9.861}, "sites": [["Cs", "1a", 0, 0, 0], ["Cs", "2d", "1/3", "2/3", 0.3722], ["Li", "1b", 0, 0, 0.5], ["Cu", "2d", "1/3", "2/3", 0.7837], ["Br", "2d", "1/3", "2/3", 0.0189], ["Br", "6i", 0.1629, 0.8371, 0.6793]], "relaxed_in": "r²SCAN+rVV10", "starting_structure": "a calculated one from the Alexandria database"}, "values": {"magnetic_order": "ferromagnetic", "kind_of_order_is_decided_in_this_method": false, "net_moment_μB_per_formula_unit": 2.0, "magnetisation_T": 0.051, "site_moments_μB": {"Cu": 0.48, "Br1": 0.07, "Br2": 0.09}, "spin_polarisation_at_fermi_level_percent": -100, "whole_band_gap_of_the_insulating_spin_eV": 4.5, "list_of_orders": [{"order": "spins opposed in all of the Cu–Cu pairs at 6.01 Å and all at 7.02 Å", "energy_meV_per_magnetic_atom": -0.2}, {"order": "spins opposed in none of the Cu–Cu pairs at 6.01 Å and all at 7.02 Å", "energy_meV_per_magnetic_atom": -0.2}, {"order": "spins opposed in all of the Cu–Cu pairs at 6.01 Å and none at 7.02 Å", "energy_meV_per_magnetic_atom": 0.0}, {"order": "parallel spins", "energy_meV_per_magnetic_atom": 0}]}, "ground_state": {"method": "r²SCAN+rVV10", "program": "dft", "energy_above_hull_meV_per_atom": 60}, "notes_on_the_results": {"notes": ["By their coarse meshes of k-points, the list's energies can be several meV off.", "The polarisation is averaged over about 0.1 eV, and is negative since it favours the minority spin.", "The magnetic order is undecided, since the lowest states are too close to rank with confidence. One of them has opposed spins and no net moment, and the values are for another.", "This is the lowest state found from 12 collinear starts. The list's distances and energies, per Cu, are from rougher runs with fewer k-points, on the structure relaxed from parallel spins. With the full k-points, and relaxed only where that promised a gain, the best other state lies 0.3 meV per Cu higher. The list leaves out further states, from +17.8 up.", "The ground state's Fermi level lies about 0.2 eV below a gap of about 3.9 eV, with 2 holes between them for every 14 atoms. It is a half-metal, with its gap in the majority spin."]}}